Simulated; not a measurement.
{"defect": "a dangling bond on Si, backed by three C", "passivant": "As in place of the Si", "place": "0.7 Å into the 4H-SiC from interface 1, the Si face, (0001), of 4H-SiC under nitrided SiO₂", "stack": "nitrided SiO₂ on the polar faces of 4H-SiC", "series": ["one dangling bond's passivants (at H183, a dangling bond on Si, backed by three C) in a stack of nitrided SiO₂ on the polar faces of 4H-SiC, by the passivant"], "model": "The clean cell has 283 atoms and is 11.1 × 11.1 Å in the plane. It repeats 15 Å of 4H-SiC and 12 Å of amorphous SiO₂, with no vacuum. In the plane the 4H-SiC has r²SCAN's lattice constant (a = 3.078 Å). The film is one small, fully bonded network of about 2.3 g/cm³, which stands in for the glass. It has five N atoms near interface 1, but its band edges and permittivity are taken as the pure oxide's. Interface 1 has six Si–O and five Si–N bonds to the film, with one C adatom on three Si. Interface 2 has three C–Si and three C–O bonds to the film, with eight threefold N atoms in place of C. The cell is one of 48 networks that were annealed by switching bonds under a model of springs, with three H atoms on chosen sorts of site. The learned potential PET-MAD relaxed the lowest, and r²SCAN chose among eight for a low energy, a clean gap, a small field in the channel and a usual density. The cell was aged until 47 anneals and pushes with PET-MAD proposed nothing that r²SCAN put 0.01 eV lower. r²SCAN then relaxed its atoms and its period. A real interface has many local structures, and this is only one.", "method": "Plane-wave PAW DFT in our DFT code, with waves that fade out about a cutoff of 510 eV and end at 561, the one k-point (¼, ¼, ¼) and 0.01 eV of Gaussian smearing. The meta-GGA r²SCAN and the screened hybrid HSE06 each relaxed all the atoms, at a fixed lattice. The learned potential PET-MAD, which knows no charge, relaxed 12 starts of the bare defect and 17 with the passivant, and proposed their forms. Rough neutral single points, and then the relaxed states' orbitals, suggested which charges could be stable with the Fermi level between about -1.6 and 4.7 eV on HSE06's scale below. No charge past ±4 was tried, nor past ±2 in a cell that differs from the clean one only by an O atom or an added H. r²SCAN relaxed the likeliest forms, and any that were built by rule, with the charge +1, 0 or −1 when bare and +2, +1, 0 or −2 with the passivant. HSE06 relaxed the lowest of them, and further starts. Each charge's lowest state was then solved again with a free spin and a search for lower electronic states. A charge counts only if it stays at the defect, and its periodic images are removed by this study's own solution of Komsa and Pasquarello's model for layered dielectrics. The single points are only of the charges that HSE06 holds. So small a cell can't show a shallow level. A layer's band edges are calculated apart, in the same functional on a k-mesh, and lined up by the potential at its inner atoms. They are the bulk material's, and lack a thin layer's confinement, though a monolayer's are those of the lone sheet. A crystal's have r²SCAN's shift from spin–orbit coupling, which nothing else has, and a glass's lie in the tails of its bands. No energy has vibrations or temperature.", "known_errors": "Against 10 measured activation energies of H₂'s reaction with dangling bonds and of the H's loss, with zero-point terms, HSE06 was 0.35 eV off on average (16% of their size). That missed our marks, but beat predicting no change between like cases. The others' mean misses were: HISS 0.36 eV (17%), r²SCAN 0.39 eV (18%). At the Si and Ge of a channel, its barriers counted from H₂ in the gas were on average 0.33 eV too low (21%), and its energies to free an H atom 0.48 eV too high (18%). Some of the measured barriers count from H₂ dissolved in the oxide, which could move that first error by 0.1 eV (6%) either way. Those are all in Si, SiGe, SiC or SiO₂, and no other material's, passivant's or step's energy was checked. r²SCAN's anharmonic X–H stretches were on average 2.6% from 12 measured ones, some of them on free surfaces. That failed our check, as it did no better between like cases than predicting no change. Against 10 measured levels of dangling bonds at Si and SiC under SiO₂, HSE06 was 0.58 eV off on average (28% of the gap). That failed our check, as it did no better between like cases than predicting no change. On Si its +1/0 levels were on average 0.31 eV too low (28%), and its 0/−1 levels 0.13 eV too high (12%). On SiC those of a C adatom over a second-layer C, which may not be the measured centre, were 2.01 eV too high (62%). On the hollow site, which was tried afterwards, its +1/0 level was 0.43 eV too low (13%), and its 0/−1 level 0.92 eV too high (28%). Against 46 measured levels of main-group defects in bulk crystals, placed in the middle of such stacks' channels, HSE06 gave a value for 43, and was 0.13 eV off on average (7% of the gap). That missed our marks, but beat predicting no change between like cases. Against 24 measured levels of transition metals placed likewise, HSE06 was 0.18 eV off on average (13% of the gap). That passed our check. Against 9 measured levels in insulators, which are less surely assigned, HSE06 gave a value for 7, and was 0.54 eV off on average (8% of the insulator's calculated gap), mostly too low. That missed our marks, but beat predicting no change between like cases. Against 36 measured valence offsets at insulators, HSE06 was 0.73 eV off on average (36% of their size), mostly too low. That missed our marks, but beat predicting no change between like cases. HSE06's isotropic hyperfine couplings were a median of 22% from 9 measured ones. That missed our marks, but beat predicting no change between like cases. A 4×4 k-mesh moved r²SCAN's formation energies of seven defects by up to 0.03 eV (about 1%) in a stack on Si that is 12 Å wide, and a Si vacancy's by 0.18 eV (about 5%) in one of 11 Å. The search for forms had one round unless the method says two, and it can miss a lower one, above all in a glass. After one round, a harder search put some charge over 0.1 eV lower in r²SCAN in 18 of 70 random defects, by 0.55 eV on average (19% of those formation energies) and up to 1.3. After two, a third round did so in 8 of 50 others, by 0.47 eV on average (23% of those formation energies) and up to 1.0. A state with fewer than two unpaired electrons had our DFT code's light search for lower electronic states, and its standard one lowered none of 180 such states. In 139 defects, VASP's r²SCAN levels on the same structures differed by 0.02 eV on average (0.8% of the first layer's HSE06 gap). In 73 cases drawn at random, a wider search from another seed found a passivated form over 0.1 eV lower in r²SCAN for 21, by up to 3.44 eV (74% of its binding energy). In 69 cases, VASP's r²SCAN binding energy on the same structures differed by 0.03 eV on average (0.5%).", "notes": ["With the passivant: At a level outside the gap of 4H-SiC, one of the two charges would in time give its carrier to those bands. It stays at the defect here, since this thin cell's gap is wider or its own atoms hold it."], "conventions": "Edges, levels and orbitals count from each functional's own valence edge of 4H-SiC, where that layer comes nearest to the bare defect. A built-in field makes that edge vary with depth, which moves any energy that changes the charge. A binding energy is what it takes to remove the passivant, and a reaction energy is negative where passivation gives energy off. A solid element has its r²SCAN structure, with rVV10 for As, a dense k-mesh, and no spin unless it's Cr, Mn, Fe, Co or Ni. An energy at an edge or at mid-gap has the Fermi level there in 4H-SiC, and each defect in its lowest held charge. Atoms keep their numbers in the clean stack, added ones follow those, and z runs across the layers. Each near atom is at its periodic image nearest the defect, so a bond may cross the cell's edge. An IAO charge is an atom's charge in our DFT code's intrinsic atomic orbitals.", "band_edges_eV": {"HSE06": {"4H-SiC": {"valence": 0.0, "conduction": 3.13}, "amorphous SiO₂": {"valence": -2.55, "conduction": 4.92}}, "HISS": {"4H-SiC": {"valence": 0.0, "conduction": 3.67}, "amorphous SiO₂": {"valence": -2.93, "conduction": 5.61}}, "TASK": {"4H-SiC": {"valence": 0.0, "conduction": 2.96}, "amorphous SiO₂": {"valence": -2.38, "conduction": 6.11}}, "r²SCAN": {"4H-SiC": {"valence": 0.0, "conduction": 2.6}, "amorphous SiO₂": {"valence": -2.12, "conduction": 4.25}}, "G₀W₀ from HSE06, in the bulk crystal, on HSE06's scale, with no like correction to the defect's levels": {"known_error": "G₀W₀'s edges aren't shown to be better than the hybrids'. It has no vertex terms or vibrations, its gap of Si is 1.41 eV, or 26% over the 1.12 measured at room temperature, and a start from r²SCAN made seven crystals' gaps 6 to 15% narrower.", "4H-SiC": {"valence": -0.68, "conduction": 3.01}}}, "reaction_energy_at_mid-gap_eV": {"exchanging atoms with grey As and Si": {"HSE06": 0.03, "HISS": 0.05, "r²SCAN": 0.1}}, "effect on the gap of 4H-SiC": {"bare, it has a deep level in the gap; with the passivant, it has a deep level in the gap": ["HSE06", "HISS"], "bare, it has a deep level in the gap; with the passivant, it is neutral across the gap": ["TASK", "r²SCAN"]}, "lowest_held_charges_as_the_Fermi_level_rises_through_that_gap": {"bare": {"HSE06": ["+1", "0", "−1"], "HISS": ["+1", "0", "−1"], "TASK": ["+1", "0", "−1"], "r²SCAN": ["+1", "0", "−1"]}, "passivated": {"HSE06": ["+1", "0"], "HISS": ["+1", "0"], "TASK": ["0"], "r²SCAN": ["0"]}}, "charge_transition_levels_eV": {"bare": {"+1/0": {"HSE06": 1.54, "HISS": 1.82, "TASK": 1.16, "r²SCAN": 1.07}, "0/−1": {"HSE06": 2.83, "HISS": 3.31, "TASK": 2.61, "r²SCAN": 2.44}}, "passivated": {"+2/+1": {"HSE06": -0.5, "HISS": -0.37, "TASK": -0.8}, "+1/0": {"HSE06": 0.19, "HISS": 0.49, "TASK": -0.26, "r²SCAN": -0.17}}}, "agreement_of_the_functionals": {"all_give_the_reaction_with_the_elements_one_sign": true}, "bare_at_mid-gap_in_HSE06": [{"charge": "0", "net_spin_moment_mu_B": 1, "atoms": [{"atom": "Si177", "bonds_angstrom": {"C163": 1.895, "C161": 1.901, "C164": 1.902}, "bond_angles_degrees": [109.5, 110.6, 111.8], "iao_charge": 0.75, "iao_charge_in_the_clean_stack": 0.9}], "largest_move_of_a_host_atom_angstrom": {"within 5 Å": 0.02, "beyond": 0.01}, "hirshfeld_spins": {"Si177": 0.59}, "hyperfine_couplings_MHz": [{"atom": "Si177", "isotope": "Si-29", "isotropic": -592.8, "principal_values": [-737.1, -521.0, -520.4]}, {"atom": "C161", "isotope": "C-13", "isotropic": 28.4, "principal_values": [23.0, 23.3, 39.0]}, {"atom": "Si146", "isotope": "Si-29", "isotropic": -29.5, "principal_values": [-34.9, -27.2, -26.3]}, {"atom": "Si149", "isotope": "Si-29", "isotropic": -29.6, "principal_values": [-34.9, -27.3, -26.6]}], "localised_orbitals": [{"eV": 0.98, "spin": "up", "filling": 1.0, "share_on_the_near_atoms": 0.86, "largest_shares": {"Si177": 0.51, "C161": 0.08}}, {"eV": 3.31, "spin": "down", "filling": 0.0, "share_on_the_near_atoms": 0.78, "largest_shares": {"Si177": 0.43}}], "included_correction_for_periodic_images_eV": 0.0}], "passivated_in_HSE06": [{"charge": "+2", "net_spin_moment_mu_B": 0, "atoms": [{"atom": "As284", "bonds_angstrom": {"C163": 1.862, "C161": 1.864, "C164": 1.864}, "bond_angles_degrees": [115.1, 116.3, 117.4], "iao_charge": 1.2}], "new_bonds_angstrom": {"C161–As284": 1.86, "C163–As284": 1.86, "C164–As284": 1.86}, "largest_move_of_a_host_atom_angstrom": {"within 5 Å": 0.11, "beyond": 0.04}, "localised_orbitals": [{"eV": 0.01, "spin": "both", "filling": 0.0, "share_on_the_near_atoms": 0.81, "largest_shares": {"As284": 0.39, "C161": 0.1, "C164": 0.09, "C163": 0.08}}], "included_correction_for_periodic_images_eV": 0.3}, {"charge": "+1", "net_spin_moment_mu_B": 1, "atoms": [{"atom": "As284", "bonds_angstrom": {"C163": 1.931, "C164": 1.937, "C161": 1.939}, "bond_angles_degrees": [108.9, 109.9, 111.1], "iao_charge": 0.91}], "new_bonds_angstrom": {"C161–As284": 1.94, "C163–As284": 1.93, "C164–As284": 1.94}, "largest_move_of_a_host_atom_angstrom": {"within 5 Å": 0.04, "beyond": 0.02}, "hirshfeld_spins": {"As284": 0.48, "C161": 0.09, "C164": 0.08, "C163": 0.07}, "hyperfine_couplings_MHz": [{"atom": "As284", "isotope": "As-75", "isotropic": 897.3, "principal_values": [713.9, 715.9, 1262.2]}, {"atom": "C161", "isotope": "C-13", "isotropic": 13.6, "principal_values": [1.8, 2.3, 36.8]}, {"atom": "C164", "isotope": "C-13", "isotropic": 10.4, "principal_values": [-0.6, 0.1, 31.7]}, {"atom": "C163", "isotope": "C-13", "isotropic": 7.5, "principal_values": [-2.8, -2.1, 27.4]}], "localised_orbitals": [{"eV": 0.65, "spin": "down", "filling": 0.0, "share_on_the_near_atoms": 0.85, "largest_shares": {"As284": 0.44, "C161": 0.1, "C164": 0.09, "C163": 0.08}}], "included_correction_for_periodic_images_eV": 0.08}, {"charge": "0", "net_spin_moment_mu_B": 0, "atoms": [{"atom": "As284", "bonds_angstrom": {"C161": 2.019, "C163": 2.02, "C164": 2.026}, "bond_angles_degrees": [100.7, 102.1, 103.3], "iao_charge": 0.57}], "new_bonds_angstrom": {"C161–As284": 2.02, "C163–As284": 2.02, "C164–As284": 2.03}, "largest_move_of_a_host_atom_angstrom": {"within 5 Å": 0.02, "beyond": 0.01}, "localised_orbitals": [{"eV": -0.13, "spin": "both", "filling": 1.0, "share_on_the_near_atoms": 0.71, "largest_shares": {"As284": 0.34, "C161": 0.09, "C164": 0.08, "C163": 0.07}}], "included_correction_for_periodic_images_eV": 0.0, "near_atoms_angstrom": {"As284": [0.0, 0.0, 0.0], "C161": [-1.76, -0.55, -0.83], "C163": [1.31, -1.22, -0.94], "C164": [0.41, 1.77, -0.9], "Si179": [2.98, -0.68, -0.28], "Si176": [0.97, -2.94, -0.31], "Si180": [2.1, 2.3, -0.29], "Si174": [-3.03, 0.72, -0.31], "Si169": [-0.88, 3.0, -0.29], "Si173": [-2.16, -2.31, -0.18], "N186": [2.8, -0.49, 1.43], "Si146": [-1.71, -0.51, -2.74], "Si149": [0.41, 1.73, -2.78], "Si148": [1.28, -1.21, -2.8], "O232": [1.26, -2.81, 1.3], "O251": [1.85, 2.48, 1.34], "O255": [-3.23, 0.68, 1.31]}}], "charges_tried_and_not_held_with_the_passivant": {"r²SCAN": {"+2": "a hole lay in the stack's own filled states, wholly or in part", "−2": "an electron lay in the stack's own empty states, wholly or in part"}}, "run_times": ["r²SCAN relaxation in our DFT code, 5 runs (282 to 283 atoms): 42 to 131 s each on 16 vCPUs (AMD EPYC).", "search of the defect's forms with the learned potential PET-MAD, 2 runs (282 atoms): 247 to 269 s each on 16 vCPUs (AMD EPYC, Intel Xeon).", "r²SCAN single point with a search for lower states in our DFT code, 4 runs (282 to 283 atoms): 96 to 151 s each on 16 vCPUs (AMD EPYC).", "r²SCAN rough single points on the proposed forms in our DFT code, 4 runs (282 atoms): 16 to 105 s each on 16 vCPUs (AMD EPYC, AMD EPYC 9755, Intel Xeon 6975P-C).", "HSE06 relaxation in our DFT code (283 atoms): 272 s on 16 vCPUs (AMD EPYC).", "HSE06 single point with a search for lower states in our DFT code, 4 runs (282 to 283 atoms): 33 to 35 s each on one H100.", "HSE06 relaxation in our DFT code, 3 runs (282 atoms): 15 to 24 s each on one H200.", "HSE06 single point with a search for lower states in our DFT code, 3 runs (282 atoms): 29 to 41 s each on one H200.", "HISS single point with a search for lower states in our DFT code, 4 runs (282 to 283 atoms): 46 to 56 s each on one H200.", "TASK single point with a search for lower states in our DFT code, 4 runs (282 to 283 atoms): 86 to 167 s each on 16 vCPUs (AMD EPYC).", "r²SCAN relaxation in our DFT code, 6 runs (282 atoms): 13 to 24 s each on one H100.", "r²SCAN single point with a search for lower states in our DFT code, 4 runs (282 atoms): 12 to 23 s each on one H100.", "HSE06 relaxation in our DFT code, 3 runs (282 atoms): 14 to 22 s each on one H100.", "HISS single point with a search for lower states in our DFT code, 3 runs (282 atoms): 47 to 56 s each on one H100.", "TASK single point with a search for lower states in our DFT code, 3 runs (282 atoms): 12 to 16 s each on one H100."]}